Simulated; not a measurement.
{"formula": "NbCrP", "space_group": "Pnma", "property": "pair of antisites", "of": {"defect": "Cr and Nb on each other's sites", "charge": 0}, "method": {"name": "r²SCAN supercell, relaxed in a fixed cell", "program": "dft", "known_error": "It wasn't checked against measurement; in our tests larger cells changed it by up to 0.52 eV, and may change it by more where the two atoms aren't neighbours or leave their sites."}, "notes": ["Two nearby atoms of unlike elements, from among Cr and Nb, were exchanged in a ferromagnetic supercell of 48 atoms that repeats every 9.4 Å, and all atoms were relaxed in the fixed cell.", "The remaining notes are on the crystal's structure and ground state.", "r²SCAN can give a metal moments that are too large, or that the real one lacks, and can choose the wrong order."], "values": {"energy_to_exchange_two_nearby_atoms_eV": 1.75}, "structure": {"cell": {"a": 6.272, "b": 3.529, "c": 7.395}, "sites": [["Nb", "4c", 0.0303, 0.25, 0.1733], ["Cr", "4c", 0.1429, 0.25, 0.5619], ["P", "4c", 0.2693, 0.25, 0.8702]], "relaxed_in": "r²SCAN", "starting_structure": "a calculated one from the Materials Project"}, "ground_state": {"method": "r²SCAN", "program": "dft", "energy_above_hull_meV_per_atom": 0, "magnetic_order": "ferromagnetic"}, "notes_on_the_results": {"notes": ["The cheapest pair is Cr–Nb (2.96 Å), whose exchange takes 1.75 eV.", "The mean distance to the atoms that were nearest to each site goes from 2.37 to 2.49 Å with Nb on Cr's site (4 P) and from 2.72 to 2.70 Å with Cr on Nb's site (4 Cr and 5 P, which end at 2.55 to 2.89 Å).", "The exchanged atoms' moments: Cr +2.6 μB, against +1.8 on its own site. Each is counted in a sphere whose size follows the atom's shortest bond, so part of a change can come from that. It changes the crystal's net moment by −1.29 μB.", "A learned potential (PET-OMat) gave DFT its first guesses, and found no other low minimum by pushing the atoms around this pair, leaving aside any in which it goes back. Also relaxed: Cr–Nb (2.99 Å), 0.04 eV higher; Cr–Nb (2.83 Å), 0.09 eV higher; Cr–Nb (2.85 Å), 0.14 eV higher."]}, "run_times": {"this_property": ["The learned potential PET-OMat, relaxations of a supercell with an antisite pair (48 atoms, 4 defect positions): 24 s on 16 vCPUs (AMD EPYC).", "r²SCAN relaxation in a fixed cell, 7 runs (48 atoms, 3×3×3 k-mesh, spin-polarised): from 65 s (5 steps) to 2.3 min (6 steps) on 16 vCPUs (AMD EPYC), summing to 11 min.", "r²SCAN single point, 17 runs (spin-polarised): from 22 s (12 atoms, 864 k-points) to 6.1 min (48 atoms, 6×6×6 k-mesh) on 16 vCPUs (AMD EPYC), summing to 30 min.", "r²SCAN single point (12 atoms, 108 k-points, spin-polarised): 14 s on 4 vCPUs (AMD EPYC).", "Together these used 11 vCPU-hours.", "Its runs, timed or not, include those on the perfect crystal."]}}